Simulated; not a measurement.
{"formula": "SrMg2Pt2", "space_group": "I4/mmm", "property": "orbital make-up of the electronic states", "method": {"name": "r²SCAN, with Löwdin's projections of the states", "program": "our DFT code", "known_error": "In our tests on 61 crystals, our DFT code and VASP agreed within 0.05 eV on a centre and 1 point on a share nine times in ten, but another choice of orbitals often changes a share by 10 to 60% of itself, and typically moves a centre by 0.1 eV, or by 0.3 for an early metal's d and 0.7 for a metal's p."}, "notes": ["Our DFT code projects the states on free atoms' orbitals, made orthogonal by Löwdin's method, and our own script averages over energy, so counts and shares are approximate.", "A shell's centre is the mean energy of the middle 80% of its filled states, over all its element's atoms, and its marks are the means around their 10% and 90% points. Its count includes its share of the bonds, so a formally empty shell has one too.", "Energies are from the Fermi level, and states are counted down to −12 eV. A shell may have gaps between its marks, so its centre is a mean and needn't be a level. Weight in a distant band can pull a mark far out, and the centre too.", "Densities of states are of both spins, and are converged to about 5%, except beside narrow peaks and in dips. Those at the Fermi level are averaged over about 0.1 eV, so beside a steep edge they take in its tail.", "The empty d shell of Sr is projected on for the shares, and not for the counts.", "The d shell of Sr is wide enough to take in part of the neighbours' states, so its weight at the Fermi level can be too high.", "These states are calculated without spin–orbit coupling, which would split Pt 5d."], "caution": "Some of these results are doubtful; see the notes after them.", "structure": {"cell": {"a": 4.269, "c": 11.84}, "sites": [["Sr", "2a", 0, 0, 0], ["Mg", "4d", 0, 0.5, 0.25], ["Pt", "4e", 0, 0, 0.3881]], "relaxed_in": "r²SCAN", "starting_structure": "a calculated one from the Open Quantum Materials Database"}, "values": {"filled_shells": {"Pt 5d": {"electrons_per_atom": 9.5, "centre_eV": -3.07, "lower_mark_eV": -4.1, "upper_mark_eV": -2.1}}, "states_at_the_fermi_level_per_eV_per_atom": 0.36, "mean_states_per_eV_per_atom_in_ranges_from_the_fermi_level": {"−1.5 to 0 eV": 0.27, "−0.3 to 0 eV": 0.33, "0 to 0.3 eV": 0.34, "0 to 1.5 eV": 0.43}, "shares_at_the_fermi_level_percent": {"Pt 5d": 21, "Sr 4d": 18, "the rest": 61}, "states_at_the_fermi_level_per_eV_per_atom_of_its_element": {"Sr 4d": 0.34, "Pt 5d": 0.19}}, "ground_state": {"method": "r²SCAN", "program": "our DFT code", "energy_above_hull_meV_per_atom": 0, "magnetic_order": "none"}, "notes_on_the_results": {"notes": ["Within 1.5 eV of the Fermi level the density of states, per eV and atom and averaged over about 0.1 eV, is highest (0.51) at the upper end of that range. Within 1.5 eV of the Fermi level it is lowest (0.19) at −1.40 eV.", "The rest of the states lies in shells that aren't named, such as most elements' outer s, or in no orbital, as between the atoms. At the Fermi level it is so large that the named shells are a poor description. Most metals' empty p shells aren't projected on, so their neighbours' counts and shares take in part of that weight."]}, "run_times": {"this_property": ["Our DFT code, r²SCAN single point with density of states, 2 runs (5 atoms, 9×9×9 k-mesh, 16×16×16 k-mesh for the density of states): 29 to 32 s each on 4 vCPUs (AMD EPYC).", "Of these, the runs added for the analysis of the shells (methods run: r²SCAN) used 1.9 vCPU-minutes.", "Of these, the runs added for the analysis of the Fermi level (methods run: r²SCAN) used 2.1 vCPU-minutes.", "A calculation may also rest on runs that weren't added for it."]}}